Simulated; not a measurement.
{"formula": "NbFe4Ru", "space_group": "F-43m", "property": "optical response and colour of a metal", "method": {"name": "r²SCAN", "program": "dft", "known_error": "In our tests on 21 metals, its reflectance near 633 nm missed the measured one by 4 percentage points in the median, but by 19 to 28 in copper, TiN and AuAl₂, and in an earlier test by 38 in VN."}, "notes": ["The spectrum is that of independent particles, without local fields or spin–orbit coupling. The free electrons' damping isn't calculated, but taken as 0.1 eV. The transitions between bands are smeared by 0.1 eV, and their lifetimes, which would smooth peaks and dips, are left out.", "A reflectance is a flat surface's at normal incidence, and the colour is that of its mirror reflection in daylight. They and ε are means over polarisations. The film is free-standing and has that mean ε, and the sunlight is AM1.5G. The sphere is far smaller than the wavelength, and a value for a range is a mean over photon energy.", "These are the figures of the magnetic order that is given, and can change much with that order. The plasma energy and colour can be far off if the moments are false.", "The lowest plasmon is taken as the first energy at which ε₁ rises through zero with an ε₂ under 2, or under 5 if that zero is sharp. The strongest peak of energy loss can lie far higher. Over 8 eV ε₁ often grazes zero, so the plasmon can be many eV wide, and another zero could have counted. Its energy hasn't been tested against measurement.", "The remaining notes are on the crystal's structure and ground state.", "r²SCAN puts the magnetic metals Cr, Fe and Co too low in energy beside many of their compounds, so one that has been made can seem unstable, most of all where that element is among its competing phases.", "r²SCAN can give a metal moments that are too large, or that the real one lacks, and can choose the wrong order."], "caution": "The crystal's structure or ground state is in some doubt; see the notes after the results.", "structure": {"cell": {"a": 6.812}, "sites": [["Nb", "4a", 0, 0, 0], ["Fe", "16e", 0.6248, 0.6248, 0.6248], ["Ru", "4c", 0.25, 0.25, 0.25]], "relaxed_in": "r²SCAN", "starting_structure": "a calculated one from the Alexandria database"}, "values": {"unscreened_plasma_energy_of_free_electrons_eV": 3.3, "lowest_plasmon_eV": 9.69, "interband_onset_eV": null, "reflectance_percent": {"450 nm": 59, "550 nm": 62, "633 nm": 59, "650 nm": 59}, "permittivity_at_633_nm": {"ε1": 6.5, "ε2": 33}, "interband_ε2": {"0.5 eV": 60, "0.75 eV": 57, "1 eV": 41, "1.25 eV": 35, "1.5 eV": 39, "2 eV": 34, "3 eV": 18, "5 eV": 9.8}, "colour_CIELAB": {"L*": 83, "a*": -3, "b*": 3, "C*": 4}, "sunlight_absorbed_by_an_opaque_piece_percent": 39, "daylight_through_a_10_nm_film_percent": 13, "absorption_of_a_small_sphere_in_water_um2_per_um3": {"400 to 700 nm": 11, "700 to 1350 nm": 3.4}, "mean_interband_ε2_from_800_to_2500_nm": 45}, "ground_state": {"method": "r²SCAN", "program": "dft", "energy_above_hull_meV_per_atom": 70, "magnetic_order": "ferrimagnetic"}, "notes_on_the_results": {"notes": ["The mean ε₁ first rises through zero at 0.46 eV, but with an ε₂ of 72 that is too damped to count as a plasmon. The lowest zero that is sharp, or has little loss, is the plasmon at 9.69 eV.", "The mean ε₂ of the transitions between bands is already over 1 at 0.3 eV, the lowest energy that is looked at, so no onset is given. A clear window, in which it stays under 1 just above the plasmon, is looked for only where the plasmon lies under 5 eV.", "The absorption of a small sphere of it in water has no strong, clear peak between 0.5 and 5 eV, but rises to 44 μm² per μm³ by 5 eV. The sphere's plasmon needs ε₁ near −3.5 and a small ε₂.", "The remaining notes are on the crystal's structure and ground state.", "The ground state leaves out spin–orbit coupling, which is strong on Ru, and can change or remove the moments, and with them the order and any gap."]}, "run_times": {"this_property": ["r²SCAN single point with independent-particle optics (6 atoms, 10×10×10 k-mesh, 109 bands, k·p interpolation between the k-points, spin-polarised): 95 s on 4 vCPUs (AMD EPYC)."]}}